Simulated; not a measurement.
{"formula": "SrLa2Ni", "space_group": "R3m", "property": "plasma frequency and Fermi velocity", "method": {"name": "r²SCAN", "program": "The DFT code and BoltzTraP2 26.3.1", "known_error": "In our tests on 28 metals, its plasma frequencies missed the measured ones by 13% in the median and were mostly too high, most of all in the magnets Fe and FeSn, at 1.7 and 2.6 times the measured."}, "notes": ["BoltzTraP2 interpolated the bands from 438 irreducible k-points. The sums over the Fermi surface are at 300 K, without spin–orbit coupling. The plasma frequency is Drude's, unscreened. All electrons are taken to have one mean free path λ, which isn't calculated. Correlations that make electrons heavier are left out.", "These are the figures of the magnetic order that is given, and can change much with that order."], "caution": "The crystal's structure or ground state is in some doubt; see the notes after the results.", "structure": {"cell": {"a": 4.165, "c": 30.291}, "sites": [["Sr", "3a", 0, 0, 0], ["La", "3a", 0, 0, 0.2176], ["La", "3a", 0, 0, 0.4516], ["Ni", "3a", 0, 0, 0.8354]], "relaxed_in": "r²SCAN", "starting_structure": "a calculated one from the Alexandria database"}, "values": {"plasma_frequency_eV": 2.37, "rms_fermi_velocity_1e5_m_per_s": 2.94, "resistivity_times_mean_free_path_1e-16_ohm_m2": 27.5, "lowest_plasma_frequency_eV": 2.06, "highest_plasma_frequency_eV": 2.51, "resistivity_times_mean_free_path_along_best_axis_1e-16_ohm_m2": 25.1, "resistivity_times_mean_free_path_along_worst_axis_1e-16_ohm_m2": 33.9, "spin_polarisation_of_current_percent": 6}, "ground_state": {"method": "r²SCAN", "program": "dft", "energy_above_hull_meV_per_atom": null, "magnetic_order": "ferromagnetic", "kind_of_order_is_decided_in_this_method": false}, "notes_on_the_results": {"notes": ["The plasma frequency is 2.51 eV in the ab plane and 2.06 along c, with a root mean square of 2.37.", "The resistivity times λ is 25.1 × 10⁻¹⁶ Ω m² in the ab plane and 33.9 along c, with a harmonic mean of 27.5.", "The mean plasma frequency is 1.72 eV for the majority spin and 1.62 eV for the minority spin, which add in squares. In these sums the two spins have 0.49 and 0.45 states per eV and atom, with root-mean-square velocities of 2.96 and 2.93 × 10⁵ m/s. With one relaxation time, the current's spin polarisation is 6%, in favour of the majority spin.", "The remaining notes are on the crystal's structure and ground state.", "The magnetic order is undecided, since a rougher run with opposed spins, which are slight within the atomic spheres, ended near or below parallel spins and wasn't followed up. DFT often gives a metal weak moments that the real one lacks, so this one's may not be real."]}, "run_times": {"this_property": ["r²SCAN single point with band energies, 5 runs (4 atoms, 1,728 k-points, spin-polarised): from 31 s (bands at 66 k-points) to 1.9 min (bands at 438 k-points) on 16 vCPUs, summing to 5.2 min.", "BoltzTraP2, band interpolation and Boltzmann transport, 3 runs (4 atoms, 8 bands): from 4 s (66 irreducible k-points) to 5 s (438 irreducible k-points) on 4 vCPUs (Intel Xeon), summing to 13 s.", "Together these used 83 vCPU-minutes."]}}